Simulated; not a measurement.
{"formula": "Ta4FeNi", "space_group": "I422", "property": "plasma frequency and Fermi velocity", "method": {"name": "r²SCAN", "program": "The DFT code and BoltzTraP2 26.3.1", "known_error": "In our tests on 28 metals, its plasma frequencies missed the measured ones by 13% in the median and were mostly too high, most of all in the magnets Fe and FeSn, at 1.7 and 2.6 times the measured."}, "notes": ["BoltzTraP2 interpolated the bands from 511 irreducible k-points. The sums over the Fermi surface are at 300 K, without spin–orbit coupling. The plasma frequency is Drude's, unscreened. All electrons are taken to have one mean free path λ, which isn't calculated. Correlations that make electrons heavier are left out.", "The remaining notes are on the crystal's structure and ground state.", "r²SCAN puts the magnetic metals Cr, Fe and Co too low in energy beside many of their compounds, so one that has been made can seem unstable, most of all where that element is among its competing phases."], "values": {"plasma_frequency_eV": 3.24, "rms_fermi_velocity_1e5_m_per_s": 2.77, "resistivity_times_mean_free_path_1e-16_ohm_m2": 13.9, "lowest_plasma_frequency_eV": 3.19, "highest_plasma_frequency_eV": 3.36, "resistivity_times_mean_free_path_along_best_axis_1e-16_ohm_m2": 12.4, "resistivity_times_mean_free_path_along_worst_axis_1e-16_ohm_m2": 14.7}, "structure": {"cell": {"a": 6.101, "c": 4.968}, "sites": [["Ta", "8j", 0.1613, 0.6613, 0.25], ["Fe", "2a", 0, 0, 0], ["Ni", "2b", 0, 0, 0.5]], "relaxed_in": "r²SCAN", "starting_structure": "a guess, made by putting other elements into another crystal's structure, and relaxing or resizing it with learned potentials"}, "ground_state": {"method": "r²SCAN", "program": "dft", "energy_above_hull_meV_per_atom": 39, "magnetic_order": "none"}, "notes_on_the_results": {"notes": ["The plasma frequency is 3.19 eV in the ab plane and 3.36 along c, with a root mean square of 3.24. On their own k-mesh, these sums have 0.81 states per eV and atom at the Fermi level.", "The resistivity times λ is 14.7 × 10⁻¹⁶ Ω m² in the ab plane and 12.4 along c, with a harmonic mean of 13.9."]}, "run_times": {"this_property": ["r²SCAN single point with band energies, 4 runs (6 atoms, 8×8×8 k-mesh): from 19 s (bands at 84 k-points) to 36 s (bands at 320 k-points) on 4 vCPUs (AMD EPYC), summing to 1.8 min.", "r²SCAN single point with band energies (6 atoms, 8×8×8 k-mesh, bands at 511 k-points): 12 s on 16 vCPUs (AMD EPYC).", "BoltzTraP2, band interpolation and Boltzmann transport, 3 runs (6 atoms, 5 bands): from 3 s (84 irreducible k-points) to 6 s (511 irreducible k-points) on 4 vCPUs (AMD EPYC), summing to 12 s.", "Together these used 11 vCPU-minutes."]}}